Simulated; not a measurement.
{"formula": "Cu2SiS3", "space_group": "Cc", "property": "barrier to an ion's migration", "of": {"ion": "Cu", "charge": 1, "mechanism": "interstitial", "path": "the easiest"}, "method": {"name": "HSE06 in a supercell, on paths from nudged elastic bands in the learned potential PET-MAD", "program": "The DFT code, with UPET 0.3.1 and ASE 3.30 for the paths", "known_error": "In our tests on 21 barriers of charged defects in insulators, nearly all of them vacancies, HSE06 missed the measured one by 0.16 eV on average and was too low in 17, where r²SCAN missed by 0.13 eV."}, "notes": ["The barrier is the least energy, above the lowest form of one isolated interstitial, at which the hops that were found join into an endless path. The energy to make the interstitial, its binding to other defects, and zero-point motion are left out.", "The supercell has 60 atoms and repeats every 10.2 Å, with the crystal's lattice held. The interstitial is made by adding Cu⁺, against a uniform background charge, so no polaron goes with it. The lattice is r²SCAN's, and HSE06's own could give another barrier. The potential has no notion of charge, so its own energies may be those of another charge.", "The potential's own figures, the hops' lengths and the size corrections come from structures that the learned potential PET-MAD relaxed and DFT didn't. The potential was trained on r²SCAN, and has no notion of charge.", "Each energy has its own size correction, for the strain between the defect and its periodic copies, which the potential finds in a cell of 300 atoms.", "HSE06 samples the supercell's whole zone with one special k-point.", "An element's sites are numbered in the order in which the structure lists them.", "The search follows a limited number of forms and hops, and can miss a lower path.", "Fixed settings of the search for hops, unless a run says otherwise: BFGS relaxes the defect's forms to 0.015 eV/Å or for 150 steps, whichever comes first. Each hop is first relaxed halfway along, in up to 5 of the roomiest ways past the atoms in between. Only hops that may bear on a barrier, and a few more, get a band, by one of those ways. Another way gets one only if its middle lies below that band's top, so a lower way can be missed. A band starts with 5 to 9 images between its ends, and has springs of 1 eV/Å² and the improved tangent. FIRE moves it to 0.3 eV/Å or for 25 steps, and then, with its top image climbing and looser limits for the others, to 0.04 eV/Å or for 80 steps. A band that passes a resting place is split there. A top image that hasn't settled is then moved on its own, by BFGS. A hop is given up if its ends relax to other places, if over 0.12 eV/Å is left on its top image, or if an atom jumps over 2.2 Å between images. In a larger cell BFGS relaxes each form and saddle to 0.01 eV/Å or for 110 steps, with a saddle kept from moving along its unstable mode, or along its band if none is found. It counts as lost there if its fastest atom's distance to one of its 4 nearest neighbours changes by over 0.3 Å. Any band still running 120 minutes into the search is stopped, and so is any relaxation at 180 minutes.", "Fixed settings of the denser bands in PET-MAD: up to 12 hops that still have no saddle, and may decide the easiest path or the barrier that was asked for, get such bands from two starts, and keep the lower. Those have 7 to 35 images between their ends, whatever number the run has set, and springs of 5 eV/Å². FIRE moves them whole for up to 250 steps, and only then do their top images climb, by BFGS. They are given up 220 minutes into the search, and in this potential the search's other two limits on time are 180 minutes longer than usual.", "Fixed settings of DFT's correction of a hop: it takes up to 10 quasi-Newton steps, which start from the potential's force constants and move no atom over 0.2 Å. They end once the next is predicted to change the energy by under 0.02 eV, or 0.06 after the last that is allowed, and that change is added. A saddle whose first forces reach 0.15 eV/Å (rms) is also tested by a step off it, if any step is left. HSE06 takes its own such steps after the semilocal functional's, from that one's geometry and force constants wherever it has settled the cell.", "The remaining notes are on the crystal's structure and ground state.", "r²SCAN puts Cu's and Ag's filled d levels too high, so such a compound's gap is typically 0.6 to 1.1 eV too narrow, and can close."], "values": {"barrier_eV": 0.17, "path_crosses_the_crystal": "along [1 0 −1]", "hops_calculated_in_DFT": [{"between": "form A and form C", "atoms_move_by_Å": [1.96, 1.27], "saddle_above_the_lowest_form_eV": 0.13}, {"between": "form B and form D", "atoms_move_by_Å": [1.44, 1.3], "saddle_above_the_lowest_form_eV": 0.16}, {"between": "form C and form B", "atoms_move_by_Å": [2.1, 1.33], "saddle_above_the_lowest_form_eV": 0.16}, {"between": "form A and form C", "atoms_move_by_Å": [2.16, 1.43], "saddle_above_the_lowest_form_eV": 0.17}, {"between": "form C and form C", "atoms_move_by_Å": [2.65, 2.51], "saddle_above_the_lowest_form_eV": 0.17}, {"between": "form C and form B", "atoms_move_in_step": false, "atoms_move_by_Å": [2.51, 2.5, 1.44], "saddle_above_the_lowest_form_eV": 0.2}, {"between": "form C and form D", "atoms_move_by_Å": [2.52, 1.96], "saddle_above_the_lowest_form_eV": 0.23}, {"between": "form C and form B", "atoms_move_by_Å": [2.04, 1.44], "saddle_above_the_lowest_form_eV": 0.26}], "energy_above_the_lowest_form_eV": {"form A": 0.0, "form C": 0.02, "form B": 0.04, "form D": 0.11}, "neighbours_of_the_ion_that_moves_farthest": {"at_the_limiting_saddle": "3 S at 2.19 to 2.43 Å and 2 Si at 2.66 to 3.05 Å", "nearest_other_atom_there": "Cu at 2.54 Å", "nearest_S_there_had_they_not_moved": "1.96 to 2.44 Å"}, "size_correction_in_the_barrier_eV": -0.04, "by_the_learned_potential_alone": {"barrier_eV": 0.14, "energies_along_the_limiting_hop_without_size_correction_eV": [0.0, 0.09, 0.16, 0.18, 0.16, 0.14, 0.09], "limiting_hop_bows_by_Å": 0.2}}, "structure": {"cell": {"a": 6.308, "b": 11.103, "c": 6.288, "beta": 108.32}, "sites": [["Cu", "4a", 0, 0.0875, 0], ["Cu", "4a", 0, 0.2549, 0.4969], ["Si", "4a", 0.0215, 0.4152, 0.0197], ["S", "4a", 0.3716, 0.4158, 0.1168], ["S", "4a", 0.3821, 0.2387, 0.6171], ["S", "4a", 0.387, 0.0758, 0.1442]], "relaxed_in": "r²SCAN", "starting_structure": "a calculated one from the Materials Project"}, "ground_state": {"method": "r²SCAN", "program": "dft", "energy_above_hull_meV_per_atom": 6, "magnetic_order": "none"}, "notes_on_the_results": {"notes": ["As the potential relaxes it, without DFT, the interstitial can rest in several forms. Form A is a pair of Cu atoms 2.38 Å apart, in place of one on a site of Cu2. Form B, which is 0.04 eV higher, is a pair of Cu atoms 2.40 Å apart, in place of one on a site of Cu2. Form C, which is 0.06 eV higher, is at (0.24, 0.26, 0.26), with 4 S at 2.27 to 2.47 Å, 2 Si at 2.57 to 2.85 Å and 4 Cu at 2.54 to 2.61 Å. Form D, which is 0.09 eV higher, is at (0.89, 0.09, 0.26), with 3 S at 2.21 to 2.32 Å, 1 more S at 3.09 Å, 2 Si at 3.13 to 3.28 Å, 3 Cu at 2.49 Å and 1 more Cu at 3.06 Å.", "For comparison, r²SCAN by the DFT code puts the limiting saddle 0.22 eV above the same form of the interstitial, with the same correction for the cell's size, where HSE06 has 0.17.", "On the interstitial as r²SCAN had relaxed it, HSE06 found forces of 0.25 eV/Å (rms), and took 1 step, which moved atoms by up to 0.06 Å. On the saddle as r²SCAN had relaxed it, HSE06 found forces of 0.25 eV/Å (rms), and took 1 step, which moved atoms by up to 0.09 Å.", "Of 40 candidate hops, the potential has a finished band for 33. The search dropped 3 of the 40 beforehand, for lying over about 5 eV halfway or for sliding to another resting place. With no correction for the cell's size, it has the limiting hop's top at 0.18 eV. The lowest hops that this calculation left to the potential are one from form A to form C, in which 3 atoms move, but not in step, by 2.56, 2.51 and 1.27 Å, with its top at 0.20 eV; one from form B to form D, in which 3 atoms move together, by 2.61, 1.96 and 1.33 Å, at 0.28 eV; one from form A to form D, in which 3 atoms move together, by 2.47, 2.41 and 1.43 Å, at 0.28 eV. Those with no finished band include one from form C to form B, in which 3 atoms move, by 2.65, 2.61 and 1.33 Å, whose roughly relaxed middle lies at 0.26 eV.", "HSE06's barrier was sought only for the easiest path. In the semilocal functional, the easiest path takes 0.17 eV, and joining hops into one network in all three directions takes 0.25 eV, by a calculation that rests partly on structures which only the potential relaxed.", "In the supercell the potential has 0.18 eV for the saddle that limits its own easiest path, and on the same structures, with no atom moved, a second potential, PET-OMat, has 0.25 eV."]}, "run_times": {"this_property": ["HSE06 single point, 38 runs: from 16 s (12 atoms, 3×3×3 k-mesh) to 54 s (61 atoms, 1 k-point, charged cell) on 16 vCPUs (AMD EPYC), summing to 28 min.", "r²SCAN single point, 11 runs: from 7 s (12 atoms, 3×3×3 k-mesh) to 23 s (61 atoms, 1 k-point, charged cell) on 4 vCPUs (AMD EPYC), summing to 3.5 min.", "The learned potential PET-MAD, relaxations and nudged elastic bands for an interstitial's hops, then single points of the smaller cell in PET-OMat (61 atoms, at least 33 paths, minima and saddles relaxed again with 301 atoms): 33 min on 16 vCPUs (Intel Xeon).", "The learned potential PET-MAD, finite-difference Hessian to precondition DFT's steps, 12 runs (61 atoms): 33 to 58 s each on 4 vCPUs, summing to 9.6 min.", "r²SCAN single point, 14 runs (61 atoms, 1 k-point, charged cell): 18 to 30 s each on 4 vCPUs (AMD EPYC), summing to 5.5 min.", "Together these used 17 vCPU-hours."]}}